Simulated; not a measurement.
{"what": "Modifying a surface, as before an etch: added F, on bare Nb(110)", "coverage": "4 F atoms in the cell, which is 4.3 per nm², or 1/3 for each (1×1) cell of the unreconstructed face", "series": "The coverage changes, through 1, 3, 4, 6, 9, 12, 18 and 24 in the cell.", "method": "Plane-wave PAW DFT in our DFT code, with a smooth cutoff centred on 570 eV, a shifted 3×4 mesh, a dipole correction, and Gaussian smearing of 0.2 eV, extrapolated to zero. Slabs and gases were relaxed in r²SCAN+rVV10. RPBE and rev-vdW-DF2 are single points on the r²SCAN+rVV10 structures and lattice, and of those only rev-vdW-DF2 has dispersion. The cell keeps the untreated lattice, so a modified layer can be strained. Energies have no zero-point, thermal or spin–orbit terms, and none is a barrier. Each slab's energy had a search for lower electronic states, spin-polarised ones included. Each gas is the lowest of a few shapes, in each functional's own lowest spin, which needn't be the measured ground state.", "starting_surface": "Nb₆₀, over 92.1 Å². The slab was cut from the bulk crystal, with 5 atomic layers. The lowest 2 are held at the bulk's places.", "search": "Basin hopping with short anneals, on the learned potentials PET-MAD-XS and PET-MAD-S (1.6), which have no spin, tried 8,074 structures, with the added atoms on the surface, in its bonds and beneath it. The lowest structures with other added elements were also tried here, first on a learned potential. The surface's own atoms could move, but none was added or lost. A structure didn't count if a molecule had come off, if two like added atoms had bonded, if one lay among the held atoms, or if it stood over 6 Å above the starting top. DFT calculated 16 of them and relaxed 11, with PET-MAD-S choosing the optimiser's steps. DFT ranked them without spin, apart from the few that had a search for lower states. The lowest in this cell needn't be the real surface's form, nor one that it can reach.", "known_errors": "This kind's check against measurements passed for structures, and missed for energies and levels. In r²SCAN+rVV10, 25 bond lengths of adatoms on metals, Si and Ge were off by a mean 1.3% (0.03 Å), and the commonest site was right in all 30 layers, though for I on Ni(100) the lowest structure was a rebuilt one, and not the measured overlayer. It overbound H, O, Cl and I on metals by a mean 12% of the bond to the free atom (0.41 eV in 14 cases, against a mark of 8%), and by 28% in the four with a halogen. On those 14, rev-vdW-DF2 erred by 12% and RPBE by 5%. They take the lowest calculated coverage, which can be below the measured one. In r²SCAN+rVV10, eight changes of a work function, ionisation energy or electron affinity were off by a mean 38% (0.51 eV, against a mark of 25%), and 11 of 12 measured signs were right. The largest error was 87% (2.6 eV), for O on diamond, where the search found a rebuilt layer that the real surface needn't have. Against nine measured enthalpies of reactions among main-group gases, the bare electronic energies were off by a mean 2% (0.16 eV) in r²SCAN+rVV10, 8% in RPBE, 5% in rev-vdW-DF2 and 2% in HSE06. Against four of tungsten's fluorides, which also lack spin–orbit coupling, r²SCAN+rVV10 overbound by a mean 7% (0.9 eV). Removal energies haven't been checked against measurements, and aren't etch rates. They can jump by several eV between coverages, with how well the hole heals. Of about 1,600 whose remaining atoms another calculation also reached, a fifth were over 10% lower with the rest in its lowest known form. RPBE's removal energies can be far below the others'. In one test each on Si, TiN and HfO₂, relaxing the slabs in RPBE at its own volume raised them by 1, 5 and 19% (up to 0.65 eV), which closed under a fifth of that difference. A second search, twice as hard and from another seed, ended over 0.05 eV a cell above or below the first in 3 of 78 plain overlayers, and in 33 of 76 rebuilt layers. Those 33 differed by a median 3% of the mean reaction energy (0.04 eV), and four by over 10%. On the same structures and one k-point, VASP differed from our DFT code by a mean 0.7% in both 173 reaction energies (0.01 eV) and 100 removal energies (0.03 eV).", "lowest_structure_in_r²SCAN+rVV10": "The added atoms lie on the surface, and break none of its back bonds.", "reaction_energies_eV (negative is downhill)": [{"reaction": "1/2 F₂(g) → F(surface)", "mean_from_the_starting_surface": {"r²SCAN+rVV10": -5.14, "RPBE": -4.38, "rev-vdW-DF2": -4.76}, "methods_on_its_sign": "they agree", "mean_from_3_to_4_in_the_cell": {"r²SCAN+rVV10": -5.13, "RPBE": -4.33, "rev-vdW-DF2": -4.74}}, {"reaction": "F(g) → F(surface)", "mean_from_the_starting_surface": {"r²SCAN+rVV10": -6.0, "RPBE": -5.36, "rev-vdW-DF2": -5.94}, "methods_on_its_sign": "they agree"}, {"reaction": "HF(g) → F(surface) + 1/2 H₂(g)", "mean_from_the_starting_surface": {"r²SCAN+rVV10": -2.33, "RPBE": -1.68, "rev-vdW-DF2": -2.05}, "methods_on_its_sign": "they agree"}], "taking_off_an_atom": {"about": "The energy to take one atom of the surface into the gas, alone or with ligands from within 5 Å. PET-MAD-S ranked up to 12 unlike atoms that have enough within that reach, mostly with only their own and the nearest others, and DFT relaxed what the easiest of those left behind. That had no further search, so each value is an upper bound on its reaction's energy in this cell. A lone atom was taken from a modified site. Bonds and moves are net changes, since a like atom can drop into the hole. Only these products were tried.", "from_this_surface": [{"leaves_as": "Nb(g)", "its_unpaired_electrons_in_r²SCAN+rVV10": 5, "energy_eV": {"r²SCAN+rVV10": 7.82, "RPBE": 7.12, "rev-vdW-DF2": 8.31}, "methods_on_the_sign": "they agree", "bonds_cut": {"Nb–Nb": 6, "Nb–F": 1}, "atoms_tried": 7, "largest_move_of_the_rest_Å": 0.43}, {"leaves_as": "NbF₃(g)", "its_unpaired_electrons_in_r²SCAN+rVV10": 2, "energy_eV": {"r²SCAN+rVV10": 7.62, "RPBE": 5.47, "rev-vdW-DF2": 7.06}, "methods_on_the_sign": "they agree", "bonds_cut": {"Nb–Nb": 6, "Nb–F": 8}, "its_ligands": "It had 1 of its 3 ligands, and took 2 from other atoms.", "atoms_tried": 12, "largest_move_of_the_rest_Å": 0.28, "with_the_rest_in_its_lowest_known_form": {"about": "Another calculation reached a lower structure of the remaining atoms, by taking Nb off the surface with added F (1 in the cell). Getting there from this one may take several hops, which weren't calculated.", "energy_eV": {"r²SCAN+rVV10": 7.45, "RPBE": 5.27, "rev-vdW-DF2": 6.9}}}], "from_the_starting_surface": [{"leaves_as": "Nb(g)", "its_unpaired_electrons_in_r²SCAN+rVV10": 5, "energy_eV": {"r²SCAN+rVV10": 8.08, "RPBE": 7.62, "rev-vdW-DF2": 8.63}, "methods_on_the_sign": "they agree", "bonds_cut": {"Nb–Nb": 6}, "atoms_tried": 2, "largest_move_of_the_rest_Å": 0.13}]}, "the_modified_layer": {"about": "All in r²SCAN+rVV10, as means over each group. For the surface's own atoms, two numbers are the values before and after the modification. Bonds are judged by distance. A back bond joins two of the starting surface's atoms, other than H and terminal groups, and counts as broken once it's 25% longer or another atom has gone into it. ICOHP (more negative for a stronger covalent bond, and not a bond energy) and the bond order ICOBI come from our DFT code's own, still provisional projection, and compare only between bonds of the same elements. Bader's charges are left out where their basins are in doubt. Löwdin's depend on the projection, and show only trends.", "added_atoms": [{"atoms": "3 F, bonded to 3 Nb", "height_over_those_Å": 1.35, "Bader_charge_e": -0.79, "Löwdin_charge_e": -0.49, "F–Nb": {"length_Å": 2.24, "range_Å": [2.21, 2.31], "ICOHP_eV": -2.12, "ICOBI": 0.22}}, {"atoms": "1 F, bonded to 3 Nb", "height_over_those_Å": 1.35, "Bader_charge_e": -0.78, "Löwdin_charge_e": -0.48, "F–Nb": {"length_Å": 2.235, "ICOHP_eV": -2.15, "ICOBI": 0.23}}], "lowest_and_highest_added_atom_over_the_starting_top_Å": [1.4, 1.41], "mean_distance_to_the_nearest_like_added_atom_Å": {"F": 3.48}, "the_surface's_atoms": [{"atoms": "8 Nb, bonded to 1 F of the added atoms", "rise_Å": 0.05, "Bader_charge_e": [-0.1, 0.16], "change_of_Löwdin_charge_e": 0.18, "back_bonds_an_atom": {"before": 6.0, "kept": 6.0}, "kept_back_bonds": {"to": "Nb", "length_Å": [2.827, 2.839], "ICOHP_eV": [-2.13, -2.02], "ICOBI": [0.602, 0.573]}}, {"atoms": "2 Nb, bonded to 2 F of the added atoms", "rise_Å": 0.08, "Bader_charge_e": [-0.1, 0.39], "change_of_Löwdin_charge_e": 0.36, "back_bonds_an_atom": {"before": 6.0, "kept": 6.0}, "kept_back_bonds": {"to": "Nb", "length_Å": [2.827, 2.86], "ICOHP_eV": [-2.13, -1.86], "ICOBI": [0.602, 0.533]}}], "broken_back_bonds_in_the_cell": 0}, "levels_eV": {"work_function_before_and_after": {"r²SCAN+rVV10": [4.69, 4.48], "RPBE": [4.38, 4.21], "rev-vdW-DF2": [4.72, 4.6]}, "its_change": {"r²SCAN+rVV10": -0.21, "RPBE": -0.17, "rev-vdW-DF2": -0.12}}, "other_structures": {"others_that_r²SCAN+rVV10_relaxed_to_within_0.01_to_0.2_eV_a_cell": 4}, "structure": {"about": "Relaxed in r²SCAN+rVV10, in Cartesian Å, and without its 36 deepest atoms.", "cell": [[10.925, 0.0, 0.0], [-3.973, 8.427, 0.0], [0.0, 0.0, 29.0]], "added": ["F 3.77 7.56 12.63", "F -2.22 4.76 12.63", "F 8.25 2.00 12.63", "F 2.74 1.90 12.62"], "others": ["Nb 6.90 0.77 11.30", "Nb 2.43 6.33 11.29", "Nb 7.39 3.55 11.29", "Nb 1.45 0.69 11.29", "Nb -0.48 4.92 11.29", "Nb 4.48 2.15 11.28", "Nb 5.52 7.69 11.27", "Nb 7.92 6.37 11.24", "Nb 1.94 3.56 11.24", "Nb -0.94 2.00 11.23", "Nb 4.98 4.88 11.17", "Nb 0.07 7.66 11.14", "Nb 8.94 4.21 9.03", "Nb 8.44 1.41 9.02", "Nb 3.96 7.04 9.02", "Nb 2.98 1.41 9.01", "Nb -1.49 7.02 8.99", "Nb 3.47 4.23 8.99", "Nb 6.45 5.63 8.98", "Nb 0.50 2.81 8.98", "Nb 5.46 0.01 8.97", "Nb 5.95 2.82 8.95", "Nb 6.95 8.42 8.95", "Nb 0.99 5.61 8.94"]}, "run_times": ["r²SCAN+rVV10 relaxation of the starting surface in our DFT code, with other functionals' single points (60 atoms): 4,044 s on 16 vCPUs (Intel Xeon).", "r²SCAN+rVV10 relaxations of a gas in our DFT code, with other functionals' single points, 6 runs (1 to 4 atoms): 29 to 1,851 s each on 8 vCPUs (AMD EPYC, AMD EPYC 9755).", "relaxations with the treatment undone, on the learned potential PET-MAD-S (1.6): 35 s on 32 vCPUs (Intel Xeon 6975P-C).", "r²SCAN+rVV10 relaxations of the surfaces that products leave behind, in our DFT code, with other functionals' single points, 2 runs (59 to 63 atoms): 915 to 2,236 s each on 32 vCPUs (AMD EPYC).", "basin hopping on the learned potentials PET-MAD-XS and PET-MAD-S (1.6), 2 runs (64 atoms): 522 to 649 s each on 16 vCPUs (AMD EPYC).", "r²SCAN+rVV10 relaxations of a coverage's candidates in our DFT code, with other functionals' single points (64 atoms): 3,117 s on 32 vCPUs (AMD EPYC).", "relaxations with a learned potential, and not DFT, 3 runs (64 atoms): 1 s each on one shared H100."]}